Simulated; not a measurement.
{"formula": "La5Co", "space_group": "C2/m", "property": "altermagnetism and spin splitting", "method": {"name": "r²SCAN", "program": "dft", "known_error": "Its classing of a given order agreed with a second analysis for all 137 antiferromagnets in our tests, so it is as sure as the calculated order and structure."}, "notes": ["The remaining notes are on the crystal's structure and ground state.", "r²SCAN puts the magnetic metals Cr, Fe and Co too low in energy beside many of their compounds, so one that has been made can seem unstable, most of all where that element is among its competing phases."], "caution": "The crystal's structure or ground state is in some doubt; see the notes after the results.", "structure": {"cell": {"a": 12.493, "b": 3.799, "c": 8.7, "beta": 108.18}, "sites": [["La", "2a", 0, 0, 0], ["La", "4i", 0.321, 0, 0.1863], ["La", "4i", 0.387, 0, 0.6056], ["Co", "2c", 0, 0, 0.5]], "relaxed_in": "r²SCAN", "starting_structure": "a calculated one from the Alexandria database"}, "values": {"is_altermagnet": false, "largest_spin_moment_within_a_sphere_μB": 0.2}, "ground_state": {"method": "r²SCAN", "program": "dft", "energy_above_hull_meV_per_atom": 92, "magnetic_order": "antiferromagnetic"}, "notes_on_the_results": {"notes": ["In the calculated order, spins are opposed in all of the Co–La2 pairs at 3.50 Å and in all of the La2–La2 pairs at 3.70 Å. An element's sites are numbered as they come in the structure. The real crystal's pattern can be another.", "It isn't an altermagnet, since a translation takes one spin's atoms to the other's, which makes the two spins' bands the same at every k-point. None of the orders that were searched is one.", "The remaining notes are on the crystal's structure and ground state.", "Only some starts reach its moments, and DFT often gives such a metal moments that the real one lacks, so this one's may not be real."]}}